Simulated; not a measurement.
{"property": "charge levels of a point defect", "host": "zinc-blende CdTe", "formula": "CdTe", "space_group": "F-43m", "defect": "F on a site of Te", "symbol": "F_Te", "method": "The defects' values and the gaps are calculated by DFT, and not measured. The main ones are the hybrid HSE06's, with r²SCAN's beside them where those were obtained. The program is the DFT code, a plane-wave PAW code, at 420 eV, with one mean-value k-point in each supercell. In every functional the cell is held at r²SCAN's lattice, and the host's sites and the distances between them are r²SCAN's. At each charge r²SCAN relaxed many starts in the small cell (sites, bonds made or broken, spins and random moves), and the best of those in the main cell. HSE06 then relaxed the best few at the charges that might be stable, with further starts where a carrier might settle on one atom. Charged cells have Kumagai and Oba's correction (Phys. Rev. B 89, 195205), by our own code, with the static permittivity. Band edges are the perfect crystal's in the same functional, a hybrid's from a coarse mesh plus r²SCAN's change to a fine one, and they aren't shifted to the measured gap. As a check of the size, r²SCAN's lowest structures were relaxed again in the large cell. There is no spin–orbit coupling, dispersion term or vibrational energy. Each run's spin is collinear and fixed. Open shells with no net spin were tried only on dangling bonds in a covalent crystal, or where some moments had turned over by themselves. Holes on separate anions were mostly tried only with parallel spins, so their net spin is undecided.", "known_error": "Against 60 measured levels of pairs, most of them in Si and none a deep one in an oxide, this method's HSE06 missed by 0.09 eV on average and by at most 0.42, so close levels or spins may be in the wrong order, and 14 of the 60 came out metastable or at or beyond a band's edge. Against 18 measured binding energies HSE06 missed by 0.21 eV on average and by at most 0.74, nearly always binding too strongly. Other functionals' values weren't checked against measurements. Levels in wide-gap oxides and nitrides are probably less sure, since they move with the share of exact exchange. The large cell moved about 95% of r²SCAN's levels and bindings by 0.09 eV or less, though it tends to move a layered host's further. Searching 61 defects again, with three times the random moves, found a lower state in HSE06 for 5 of them, by 0.2 to 0.5 eV, and at 7 of 183 stable charges.", "definitions": "Each charge has the lowest sites, shape and spin that were found for it, so a level may join states on unlike sites. Levels are thermodynamic. Stable charges, structures and unlabelled values are HSE06's. A level at or just beyond an edge is of a localised state, and may lie inside the real gap, above all where HSE06's is too narrow. Another functional's values are for the same charges, from its own valence band, and may lie outside its own gap. They're left out where no such state was obtained in it, or its lowest isn't counted. A state isn't counted if a carrier has over 30% of its weight spread on the far half of the atoms, so shallow, hydrogen-like levels are missing, and such a donor or acceptor shows as charged across the gap. Nor is one in which the host breaks down at an extreme charge, by joining its anions with more holes than the parts bring or by further atoms leaving their sites, though most that have a milder charge's shape do count, as do most pairs with v_O at +2. Such states weren't searched in full. A state's energy is its cell's less the perfect cell's, with its electrons exchanged at the valence band's top and no reservoir for its atoms. Its nearest atoms are in Å from its middle. An atom's moment is the spin in its share of the cell, which can be a neighbour's dangling bond's. A small v is a vacancy.", "notes_with_values_in_HSE06_unless_they_name_another_method": [], "band_gap_eV": {"HSE06": 1.51, "r2SCAN": 1.17}, "stable_charges_in_HSE06": [1, -1], "charge_transition_levels": [{"transition": "(+1/-1)", "above_valence_band_eV": {"HSE06": 1.46, "r2SCAN": 1.08, "r2SCAN_in_the_large_cell": 1.07}, "below_conduction_band_in_HSE06_eV": 0.05}], "levels_of_metastable_charges_between": [{"transition": "(0/-1)", "above_valence_band_eV": {"HSE06": 0.98, "r2SCAN": 0.67, "r2SCAN_in_the_large_cell": 0.66}, "below_conduction_band_in_HSE06_eV": 0.53}], "states": [{"method": "HSE06", "charge": 1, "stable_for_fermi_levels_eV": [0.0, 1.46], "net_spin_μB": 0, "structure": "One F lies 0.95 Å from a 4-fold site of Te, with 2 Cd at 2.22 Å.", "energy_eV": {"HSE06": 6176.796}, "of_which_Kumagai_Oba_correction_eV": 0.043, "nearest_atoms": ["F 0.00 0.00 0.00", "Cd 1.47 -1.47 0.79", "Cd -1.47 1.47 0.79", "Cd 2.01 2.01 -2.95", "Cd -2.01 -2.01 -2.95"], "next_state_found": {"method": "HSE06", "higher_by_eV": {"HSE06": 0.17}, "net_spin_μB": 0, "structure": "One F lies 0.72 Å from a 4-fold site of Te, with 3 Cd at 2.42 to 2.45 Å."}}, {"method": "HSE06", "charge": 0, "stable_for_fermi_levels_eV": null, "net_spin_μB": 1, "structure": "One F lies 0.88 Å from a 4-fold site of Te, with 2 Cd at 2.25 Å. Its largest moments, in μB, are 0.25 on Cd and 0.25 on Cd.", "energy_eV": {"HSE06": 6178.747}, "of_which_Kumagai_Oba_correction_eV": 0}, {"method": "HSE06", "charge": -1, "stable_for_fermi_levels_eV": [1.46, 1.51], "net_spin_μB": 0, "structure": "One F lies between the sites, with 2 Cd at 2.21 Å. A 4-fold site of Te is empty, 1.34 Å from the F. Of the host's other atoms, these have drawn together: Cd–Cd from 4.64 to 2.80 Å.", "energy_eV": {"HSE06": 6179.726}, "of_which_Kumagai_Oba_correction_eV": 0.137, "nearest_atoms": ["F 0.67 0.00 0.00", "Cd -2.24 0.99 0.98", "Cd -2.23 -0.99 -1.00", "Cd 1.13 -1.53 1.53", "Cd 1.13 1.52 -1.53", "Te 2.65 0.04 3.31", "Te 2.65 3.31 0.04", "Te 2.65 -3.31 -0.05", "Te 2.65 -0.04 -3.31"]}], "search": {"charges_tried": [-3, -2, -1, 0, 1, 2, 3], "r2SCAN_relaxations_in_the_small_cell": 491, "r2SCAN_relaxations_in_the_main_cell": 43, "HSE06_relaxations": 8}, "host_crystal": {"lattice": "relaxed in r²SCAN", "primitive_cell_Å": ["3.2787 -3.2787 0.0000", "-3.2787 0.0000 -3.2787", "3.2787 3.2787 0.0000"], "atoms_Å": ["Cd 0.0000 0.0000 0.0000", "Te 1.6394 -1.6394 -1.6393"], "static_permittivity_in_r2SCAN_xx_yy_zz": [10.7, 10.7, 10.7], "supercells": {"small": {"atoms": 64, "nearest_image_Å": 13.1}, "main": {"atoms": 216, "nearest_image_Å": 19.7, "matrix": [[-3, -6, -3], [-3, 0, 3], [-3, 0, -3]], "k_point": [0.23, -0.23, -0.25]}, "large": {"atoms": 304, "nearest_image_Å": 24.1}}}, "run_times": ["search of many r²SCAN relaxations, four at a time, in the small cell, 7 runs (64 atoms): 3,747 to 5,985 s each on 16 vCPUs (AMD EPYC).", "r²SCAN relaxation, in the main cell, 44 runs: 7 to 45 s each on one H100.", "HSE06 band edges, in the primitive cell (2 atoms): 16 s on 32 vCPUs (AMD EPYC).", "r²SCAN band edges, in the primitive cell, 2 runs (2 atoms): 8 to 29 s each on 32 vCPUs (AMD EPYC).", "HSE06 relaxation, in the main cell, 9 runs: 29 to 101 s each on one H100.", "r²SCAN relaxation, in the large cell, 4 runs: 12 to 71 s each on one H100."]}